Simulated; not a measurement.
{"formula": "MnFe6P4", "space_group": "P-6m2", "property": "orbital make-up of the electronic states", "method": {"name": "r²SCAN, with Löwdin's projections of the states", "program": "our DFT code", "known_error": "In our tests on 61 crystals, our DFT code and VASP agreed within 0.05 eV on a centre and 1 point on a share nine times in ten, but another choice of orbitals often changes a share by 10 to 60% of itself, and typically moves a centre by 0.1 eV, or by 0.3 for an early metal's d and 0.7 for a metal's p."}, "notes": ["Our DFT code projects the states on free atoms' orbitals, made orthogonal by Löwdin's method, and our own script averages over energy, so counts and shares are approximate.", "A shell's centre is the mean energy of the middle 80% of its filled states, over all its element's atoms, and its marks are the means around their 10% and 90% points. Its count includes its share of the bonds, so a formally empty shell has one too.", "Energies are from the Fermi level, and states are counted down to −12 eV, or −17 for P 3p. A shell may have gaps between its marks, so its centre is a mean and needn't be a level. Weight in a distant band can pull a mark far out, and the centre too.", "Densities of states are of both spins, and are converged to about 5%, except beside narrow peaks and in dips. Those at the Fermi level are averaged over about 0.1 eV, so beside a steep edge they take in its tail.", "The rest of the states lies in shells that aren't named, such as most elements' outer s, or in no orbital, as between the atoms. Most metals' empty p shells aren't projected on, so their neighbours' counts and shares take in part of that weight.", "The remaining notes are on the crystal's structure and ground state.", "r²SCAN puts the magnetic metals Cr, Fe and Co too low in energy beside many of their compounds, so one that has been made can seem unstable, most of all where that element is among its competing phases.", "r²SCAN can give a metal moments that are too large, or that the real one lacks, and can choose the wrong order."], "values": {"filled_shells": {"Mn 3d": {"electrons_per_atom": 5.6, "centre_eV": -3.45, "lower_mark_eV": -5.5, "upper_mark_eV": -1.7}, "Fe 3d": {"electrons_per_atom": 6.9, "centre_eV": -2.75, "lower_mark_eV": -5.5, "upper_mark_eV": -0.8}, "P 3p": {"electrons_per_atom": 3.8, "centre_eV": -5.71, "lower_mark_eV": -7.9, "upper_mark_eV": -2.7}}, "states_at_the_fermi_level_per_eV_per_atom": 0.53, "mean_states_per_eV_per_atom_in_ranges_from_the_fermi_level": {"−1.5 to 0 eV": 0.62, "−0.3 to 0 eV": 0.51, "0 to 0.3 eV": 0.86, "0 to 1.5 eV": 0.91}, "shares_at_the_fermi_level_percent": {"Fe 3d": 74, "P 3p": 11, "Mn 3d": 6, "the rest": 8}, "states_at_the_fermi_level_per_eV_per_atom_of_its_element": {"Mn 3d": 0.37, "Fe 3d": 0.72, "P 3p": 0.17}}, "structure": {"cell": {"a": 6.811, "c": 3.134}, "sites": [["Mn", "1a", 0, 0, 0], ["Fe", "3j", 0.5363, 0.4637, 0], ["Fe", "3k", 0.1946, 0.8054, 0.5], ["P", "1c", "1/3", "2/3", 0], ["P", "3k", 0.8234, 0.1766, 0.5]], "relaxed_in": "r²SCAN", "starting_structure": "a calculated one from the Alexandria database"}, "ground_state": {"method": "r²SCAN", "program": "our DFT code", "energy_above_hull_meV_per_atom": 58, "magnetic_order": "ferromagnetic"}, "notes_on_the_results": {"notes": ["Within 1.5 eV of the Fermi level the density of states, per eV and atom and averaged over about 0.1 eV, is highest (1.35) at +1.25 eV. Within 1.5 eV of the Fermi level it is lowest (0.42) at −0.70 eV."]}, "run_times": {"this_property": ["Our DFT code, r²SCAN single point with density of states (11 atoms, 396 k-points, 2,541-point k-mesh for the density of states, spin-polarised): 36 s on 16 vCPUs (AMD EPYC)."]}}